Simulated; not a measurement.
{"formula": "MoFe11C4", "space_group": "P1", "property": "plasma frequency and Fermi velocity", "method": {"name": "r²SCAN", "program": "The DFT code and BoltzTraP2 26.3.1", "known_error": "In our tests on 28 metals, its plasma frequencies missed the measured ones by 13% in the median and were mostly too high, most of all in the magnets Fe and FeSn, at 1.7 and 2.6 times the measured."}, "notes": ["BoltzTraP2 interpolated the bands from 1682 irreducible k-points. The sums over the Fermi surface are at 300 K, without spin–orbit coupling. The plasma frequency is Drude's, unscreened. All electrons are taken to have one mean free path λ, which isn't calculated. Correlations that make electrons heavier are left out.", "These are the figures of the magnetic order that is given, and can change much with that order.", "The remaining notes are on the crystal's structure and ground state.", "r²SCAN puts the magnetic metals Cr, Fe and Co too low in energy beside many of their compounds, so one that has been made can seem unstable, most of all where that element is among its competing phases.", "r²SCAN can give a metal moments that are too large, or that the real one lacks, and can choose the wrong order."], "structure": {"cell": {"a": 4.641, "b": 5.209, "c": 6.648, "alpha": 90.18, "beta": 89.3, "gamma": 90.42}, "sites": [["Mo", "1a", 0, 0, 0], ["Fe", "1a", 0.0101, 0.7058, 0.6812], ["Fe", "1a", 0.0015, -0.0069, 0.3865], ["Fe", "1a", 0.1624, 0.4971, -0.0006], ["Fe", "1a", 0.1684, 0.2195, 0.6824], ["Fe", "1a", 0.1878, 0.4911, 0.3719], ["Fe", "1a", 0.5017, 0.8363, 0.8605], ["Fe", "1a", 0.5067, 0.1341, 0.1865], ["Fe", "1a", 0.5027, 0.8501, 0.4907], ["Fe", "1a", 0.6522, 0.3522, 0.8613], ["Fe", "1a", 0.663, 0.6278, 0.1781], ["Fe", "1a", 0.6867, 0.3513, 0.4934], ["C", "1a", 0.2823, 0.8018, 0.1869], ["C", "1a", 0.396, 0.5454, 0.6683], ["C", "1a", 0.7818, 0.0402, 0.6825], ["C", "1a", 0.8979, 0.3028, 0.1985]], "relaxed_in": "r²SCAN", "starting_structure": "a calculated one from the Alexandria database"}, "values": {"plasma_frequency_eV": 1.76, "rms_fermi_velocity_1e5_m_per_s": 1.49, "resistivity_times_mean_free_path_1e-16_ohm_m2": 26.2, "lowest_plasma_frequency_eV": 1.67, "highest_plasma_frequency_eV": 1.83, "resistivity_times_mean_free_path_along_best_axis_1e-16_ohm_m2": 24.6, "resistivity_times_mean_free_path_along_worst_axis_1e-16_ohm_m2": 28.7, "spin_polarisation_of_current_percent": 15}, "ground_state": {"method": "r²SCAN", "program": "dft", "energy_above_hull_meV_per_atom": 199, "magnetic_order": "ferromagnetic"}, "notes_on_the_results": {"notes": ["The plasma frequency is 1.83 eV at 19° from [1−11], 1.79 at 19° from [110] and 1.67 at 14° from [011], with a root mean square of 1.76.", "The resistivity times λ is 24.6 × 10⁻¹⁶ Ω m² at 19° from a, 25.7 at 15° from [11−1] and 28.7 at 10° from [011], with a harmonic mean of 26.2.", "The mean plasma frequency is 1.34 eV for the majority spin and 1.15 eV for the minority spin, which add in squares. In these sums the two spins have 0.16 and 0.37 states per eV and atom, with root-mean-square velocities of 2.04 and 1.17 × 10⁵ m/s. With one relaxation time, the current's spin polarisation is 15%, in favour of the majority spin."]}, "run_times": {"this_property": ["r²SCAN single point with band energies, 11 runs (16 atoms, 540 k-points, spin-polarised): from 1.7 min (bands at 280 k-points) to 5.9 min (bands at 320 k-points) on 16 vCPUs, summing to 41 min.", "BoltzTraP2, band interpolation and Boltzmann transport, 3 runs (16 atoms, 19 bands): from 6 s (226 irreducible k-points) to 18 s (1,682 irreducible k-points) on 4 vCPUs (AMD EPYC), summing to 31 s.", "Together these used 11 vCPU-hours."]}}